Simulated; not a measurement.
{"series": "the O vacancy in a stack of SiO₂ on the polar faces of 4H-SiC (model 3), by its depth at interface 2, the C face, (000-1), of 4H-SiC under SiO₂", "what_changes": "its depth, and with it the local bonds and strain, and the potential of any built-in field, which in a glass is an accident of this small cell", "about": "These values are gathered from the members' own records, and the series may have further members that aren't given here. A pair of members is compared in the methods that have both. The methods disagree on it if two put it in opposite orders, each by more than any stated margin, and it's otherwise too close to tell if one is within that margin. Signs are counted likewise. A percentage is null where the mean size is within the margin. Agreement between methods doesn't show that they're right.", "quantities": [{"quantity": "the level +2/+1, in eV over the valence edge of 4H-SiC", "methods_and_checks": ["Plane-wave PAW DFT, with waves that fade out about a cutoff of 510 eV and end at 561, the one k-point (¼, ¼, ¼) and 0.01 eV of Gaussian smearing. The meta-GGA r²SCAN and the screened hybrid HSE06 each relaxed all the atoms, at a fixed lattice. Each cell is a periodic stack of 200 to 350 atoms or so, and a charge's images are corrected for in a model of layered dielectrics. Each charge has the lowest form that a search found near that site with the charge kept at the defect. Where a level lies outside the stack's gap, one of its charges is only metastable, and may lie several eV over a form that gives its carrier to the bands. A layer's band edges are calculated apart, in the same functional on a k-mesh, and lined up by the potential at its inner atoms. They are the bulk material's, and lack a thin layer's confinement, though a monolayer's are those of the lone sheet. A crystal's have r²SCAN's shift from spin–orbit coupling, which nothing else has, and a glass's lie in the tails of its bands. Against 10 measured levels of dangling bonds at Si and SiC under SiO₂, HSE06 was 0.58 eV off on average (28% of the gap). That failed our check, as it did no better between like cases than predicting no change. On Si its +1/0 levels were on average 0.31 eV too low (28%), and its 0/−1 levels 0.13 eV too high (12%). On SiC those of a C adatom over a second-layer C, which may not be the measured centre, were 2.01 eV too high (62%). On the hollow site, which was tried afterwards, its +1/0 level was 0.43 eV too low (13%), and its 0/−1 level 0.92 eV too high (28%). Against 46 measured levels of main-group defects in bulk crystals, placed in the middle of such stacks' channels, HSE06 gave a value for 43, and was 0.13 eV off on average (7% of the gap). That missed our marks, but beat predicting no change between like cases. Against 24 measured levels of transition metals placed likewise, HSE06 was 0.18 eV off on average (13% of the gap). That passed our check. Against 9 measured levels in insulators, which are less surely assigned, HSE06 gave a value for 7, and was 0.54 eV off on average (8% of the insulator's calculated gap), mostly too low. That missed our marks, but beat predicting no change between like cases. Against 36 measured valence offsets at insulators, HSE06 was 0.73 eV off on average (36% of their size), mostly too low. That missed our marks, but beat predicting no change between like cases. HSE06's isotropic hyperfine couplings were a median of 22% from 9 measured ones. That missed our marks, but beat predicting no change between like cases."], "members": [{"member": "5.2 Å into the amorphous SiO₂ from interface 2, the C face, (000-1), of 4H-SiC under SiO₂ (at O270, which was bonded to two Si)", "note": "In HSE06 these two charges are never the lowest together. A cell of twice the area moves HSE06's energy of charge +2 by +0.22 eV, so the values aren't converged to better than that.", "HSE06": 1.12, "HISS": 1.41, "TASK": 0.65, "r²SCAN": 0.61}, {"member": "4.4 Å into the amorphous SiO₂ from interface 2, the C face, (000-1), of 4H-SiC under SiO₂ (at O252, which was bonded to two Si)", "note": "In HSE06 these two charges are never the lowest together.", "HSE06": 0.58, "HISS": 0.85, "TASK": 0.04, "r²SCAN": 0.06}, {"member": "2.3 Å into the amorphous SiO₂ from interface 2, the C face, (000-1), of 4H-SiC under SiO₂ (at O258, which was bonded to two Si)", "note": "In HSE06 these two charges are never the lowest together.", "HSE06": 0.1, "HISS": 0.26, "TASK": -0.19, "r²SCAN": -0.32}, {"member": "0.6 Å into the amorphous SiO₂ from interface 2, the C face, (000-1), of 4H-SiC under SiO₂ (at O222, which was bonded to one C and one Si)", "note": "In HSE06 these two charges are never the lowest together. A cell of twice the area moves HSE06's energy of charge +2 by +0.20 eV and 0 by -0.19 eV, so the values aren't converged to better than that.", "HSE06": -0.3, "HISS": -0.32}], "agreement": {"margin": 0.05, "HISS against HSE06": {"on_each_member's_sign": {"agree": 4, "disagree": 0}, "on_each_pair's_order": {"agree": 6, "disagree": 0}, "mean_difference": 0.175, "mean_absolute_difference_as_percent_of_the_mean_size": 35.2, "mean_absolute_difference_in_changes_between_members_as_percent_of_their_mean_size": 21.9}, "TASK against HSE06": {"on_each_member's_sign": {"agree": 1, "disagree": 1, "too_close_to_tell": 1}, "on_each_pair's_order": {"agree": 3, "disagree": 0}, "mean_difference": -0.433, "mean_absolute_difference_as_percent_of_the_mean_size": 72.2, "mean_absolute_difference_in_changes_between_members_as_percent_of_their_mean_size": 24.5}, "r²SCAN against HSE06": {"on_each_member's_sign": {"agree": 2, "disagree": 1}, "on_each_pair's_order": {"agree": 3, "disagree": 0}, "mean_difference": -0.483, "mean_absolute_difference_as_percent_of_the_mean_size": 80.6, "mean_absolute_difference_in_changes_between_members_as_percent_of_their_mean_size": 9.8}}}, {"quantity": "the level +2/0, in eV over the valence edge of 4H-SiC", "methods_and_checks": ["Plane-wave PAW DFT, with waves that fade out about a cutoff of 510 eV and end at 561, the one k-point (¼, ¼, ¼) and 0.01 eV of Gaussian smearing. The meta-GGA r²SCAN and the screened hybrid HSE06 each relaxed all the atoms, at a fixed lattice. Each cell is a periodic stack of 200 to 350 atoms or so, and a charge's images are corrected for in a model of layered dielectrics. Each charge has the lowest form that a search found near that site with the charge kept at the defect. Where a level lies outside the stack's gap, one of its charges is only metastable, and may lie several eV over a form that gives its carrier to the bands. A layer's band edges are calculated apart, in the same functional on a k-mesh, and lined up by the potential at its inner atoms. They are the bulk material's, and lack a thin layer's confinement, though a monolayer's are those of the lone sheet. A crystal's have r²SCAN's shift from spin–orbit coupling, which nothing else has, and a glass's lie in the tails of its bands. Against 10 measured levels of dangling bonds at Si and SiC under SiO₂, HSE06 was 0.58 eV off on average (28% of the gap). That failed our check, as it did no better between like cases than predicting no change. On Si its +1/0 levels were on average 0.31 eV too low (28%), and its 0/−1 levels 0.13 eV too high (12%). On SiC those of a C adatom over a second-layer C, which may not be the measured centre, were 2.01 eV too high (62%). On the hollow site, which was tried afterwards, its +1/0 level was 0.43 eV too low (13%), and its 0/−1 level 0.92 eV too high (28%). Against 46 measured levels of main-group defects in bulk crystals, placed in the middle of such stacks' channels, HSE06 gave a value for 43, and was 0.13 eV off on average (7% of the gap). That missed our marks, but beat predicting no change between like cases. Against 24 measured levels of transition metals placed likewise, HSE06 was 0.18 eV off on average (13% of the gap). That passed our check. Against 9 measured levels in insulators, which are less surely assigned, HSE06 gave a value for 7, and was 0.54 eV off on average (8% of the insulator's calculated gap), mostly too low. That missed our marks, but beat predicting no change between like cases. Against 36 measured valence offsets at insulators, HSE06 was 0.73 eV off on average (36% of their size), mostly too low. That missed our marks, but beat predicting no change between like cases. HSE06's isotropic hyperfine couplings were a median of 22% from 9 measured ones. That missed our marks, but beat predicting no change between like cases."], "members": [{"member": "5.2 Å into the amorphous SiO₂ from interface 2, the C face, (000-1), of 4H-SiC under SiO₂ (at O270, which was bonded to two Si)", "note": "A cell of twice the area moves HSE06's energy of charge +2 by +0.22 eV, so the values aren't converged to better than that.", "HSE06": 0.65, "HISS": 1.02, "TASK": 0.26, "r²SCAN": 0.16}, {"member": "4.4 Å into the amorphous SiO₂ from interface 2, the C face, (000-1), of 4H-SiC under SiO₂ (at O252, which was bonded to two Si)", "HSE06": -0.45, "HISS": -0.18, "TASK": -0.92, "r²SCAN": -0.87}, {"member": "2.3 Å into the amorphous SiO₂ from interface 2, the C face, (000-1), of 4H-SiC under SiO₂ (at O258, which was bonded to two Si)", "HSE06": -0.3, "HISS": -0.07, "TASK": -0.69, "r²SCAN": -0.71}, {"member": "0.6 Å into the amorphous SiO₂ from interface 2, the C face, (000-1), of 4H-SiC under SiO₂ (at O222, which was bonded to one C and one Si)", "note": "A cell of twice the area moves HSE06's energy of charge +2 by +0.20 eV and 0 by -0.19 eV, so the values aren't converged to better than that.", "HSE06": -0.99, "HISS": -0.88}], "agreement": {"margin": 0.05, "HISS against HSE06": {"on_each_member's_sign": {"agree": 4, "disagree": 0}, "on_each_pair's_order": {"agree": 6, "disagree": 0}, "mean_difference": 0.245, "mean_absolute_difference_as_percent_of_the_mean_size": 41.0, "mean_absolute_difference_in_changes_between_members_as_percent_of_their_mean_size": 16.2}, "TASK against HSE06": {"on_each_member's_sign": {"agree": 3, "disagree": 0}, "on_each_pair's_order": {"agree": 3, "disagree": 0}, "mean_difference": -0.417, "mean_absolute_difference_as_percent_of_the_mean_size": 89.3, "mean_absolute_difference_in_changes_between_members_as_percent_of_their_mean_size": 7.3}, "r²SCAN against HSE06": {"on_each_member's_sign": {"agree": 3, "disagree": 0}, "on_each_pair's_order": {"agree": 3, "disagree": 0}, "mean_difference": -0.44, "mean_absolute_difference_as_percent_of_the_mean_size": 94.3, "mean_absolute_difference_in_changes_between_members_as_percent_of_their_mean_size": 7.3}}}, {"quantity": "the level +1/0, in eV over the valence edge of 4H-SiC", "methods_and_checks": ["Plane-wave PAW DFT, with waves that fade out about a cutoff of 510 eV and end at 561, the one k-point (¼, ¼, ¼) and 0.01 eV of Gaussian smearing. The meta-GGA r²SCAN and the screened hybrid HSE06 each relaxed all the atoms, at a fixed lattice. Each cell is a periodic stack of 200 to 350 atoms or so, and a charge's images are corrected for in a model of layered dielectrics. Each charge has the lowest form that a search found near that site with the charge kept at the defect. Where a level lies outside the stack's gap, one of its charges is only metastable, and may lie several eV over a form that gives its carrier to the bands. A layer's band edges are calculated apart, in the same functional on a k-mesh, and lined up by the potential at its inner atoms. They are the bulk material's, and lack a thin layer's confinement, though a monolayer's are those of the lone sheet. A crystal's have r²SCAN's shift from spin–orbit coupling, which nothing else has, and a glass's lie in the tails of its bands. Against 10 measured levels of dangling bonds at Si and SiC under SiO₂, HSE06 was 0.58 eV off on average (28% of the gap). That failed our check, as it did no better between like cases than predicting no change. On Si its +1/0 levels were on average 0.31 eV too low (28%), and its 0/−1 levels 0.13 eV too high (12%). On SiC those of a C adatom over a second-layer C, which may not be the measured centre, were 2.01 eV too high (62%). On the hollow site, which was tried afterwards, its +1/0 level was 0.43 eV too low (13%), and its 0/−1 level 0.92 eV too high (28%). Against 46 measured levels of main-group defects in bulk crystals, placed in the middle of such stacks' channels, HSE06 gave a value for 43, and was 0.13 eV off on average (7% of the gap). That missed our marks, but beat predicting no change between like cases. Against 24 measured levels of transition metals placed likewise, HSE06 was 0.18 eV off on average (13% of the gap). That passed our check. Against 9 measured levels in insulators, which are less surely assigned, HSE06 gave a value for 7, and was 0.54 eV off on average (8% of the insulator's calculated gap), mostly too low. That missed our marks, but beat predicting no change between like cases. Against 36 measured valence offsets at insulators, HSE06 was 0.73 eV off on average (36% of their size), mostly too low. That missed our marks, but beat predicting no change between like cases. HSE06's isotropic hyperfine couplings were a median of 22% from 9 measured ones. That missed our marks, but beat predicting no change between like cases."], "members": [{"member": "5.2 Å into the amorphous SiO₂ from interface 2, the C face, (000-1), of 4H-SiC under SiO₂ (at O270, which was bonded to two Si)", "note": "In HSE06 these two charges are never the lowest together. A cell of twice the area moves HSE06's energy of charge +2 by +0.22 eV, so the values aren't converged to better than that.", "HSE06": 0.17, "HISS": 0.63, "TASK": -0.13, "r²SCAN": -0.29}, {"member": "4.4 Å into the amorphous SiO₂ from interface 2, the C face, (000-1), of 4H-SiC under SiO₂ (at O252, which was bonded to two Si)", "note": "In HSE06 these two charges are never the lowest together.", "HSE06": -1.47, "HISS": -1.2, "TASK": -1.89, "r²SCAN": -1.81}, {"member": "2.3 Å into the amorphous SiO₂ from interface 2, the C face, (000-1), of 4H-SiC under SiO₂ (at O258, which was bonded to two Si)", "note": "In HSE06 these two charges are never the lowest together.", "HSE06": -0.71, "HISS": -0.39, "TASK": -1.2, "r²SCAN": -1.11}, {"member": "0.6 Å into the amorphous SiO₂ from interface 2, the C face, (000-1), of 4H-SiC under SiO₂ (at O222, which was bonded to one C and one Si)", "note": "In HSE06 these two charges are never the lowest together. A cell of twice the area moves HSE06's energy of charge +2 by +0.20 eV and 0 by -0.19 eV, so the values aren't converged to better than that.", "HSE06": -1.67, "HISS": -1.44, "TASK": -1.75, "r²SCAN": -1.95}], "agreement": {"margin": 0.05, "HISS against HSE06": {"on_each_member's_sign": {"agree": 4, "disagree": 0}, "on_each_pair's_order": {"agree": 6, "disagree": 0}, "mean_difference": 0.32, "mean_absolute_difference_as_percent_of_the_mean_size": 31.8, "mean_absolute_difference_in_changes_between_members_as_percent_of_their_mean_size": 11.8}, "TASK against HSE06": {"on_each_member's_sign": {"agree": 3, "disagree": 1}, "on_each_pair's_order": {"agree": 5, "disagree": 1}, "mean_difference": -0.323, "mean_absolute_difference_as_percent_of_the_mean_size": 32.1, "mean_absolute_difference_in_changes_between_members_as_percent_of_their_mean_size": 21.5}, "r²SCAN against HSE06": {"on_each_member's_sign": {"agree": 3, "disagree": 1}, "on_each_pair's_order": {"agree": 6, "disagree": 0}, "mean_difference": -0.37, "mean_absolute_difference_as_percent_of_the_mean_size": 36.8, "mean_absolute_difference_in_changes_between_members_as_percent_of_their_mean_size": 9.6}}}, {"quantity": "the formation energy of charge +2, in eV, with atoms exchanged with their elements and the Fermi level at the valence edge of 4H-SiC", "methods_and_checks": ["Plane-wave PAW DFT, with waves that fade out about a cutoff of 510 eV and end at 561, the one k-point (¼, ¼, ¼) and 0.01 eV of Gaussian smearing. The meta-GGA r²SCAN and the screened hybrid HSE06 each relaxed all the atoms, at a fixed lattice. Each cell is a periodic stack of 200 to 350 atoms or so, and a charge's images are corrected for in a model of layered dielectrics. Each charge has the lowest form that a search found near that site with the charge kept at the defect. Where a level lies outside the stack's gap, one of its charges is only metastable, and may lie several eV over a form that gives its carrier to the bands. A layer's band edges are calculated apart, in the same functional on a k-mesh, and lined up by the potential at its inner atoms. They are the bulk material's, and lack a thin layer's confinement, though a monolayer's are those of the lone sheet. A crystal's have r²SCAN's shift from spin–orbit coupling, which nothing else has, and a glass's lie in the tails of its bands. Against 10 measured levels of dangling bonds at Si and SiC under SiO₂, HSE06 was 0.58 eV off on average (28% of the gap). That failed our check, as it did no better between like cases than predicting no change. On Si its +1/0 levels were on average 0.31 eV too low (28%), and its 0/−1 levels 0.13 eV too high (12%). On SiC those of a C adatom over a second-layer C, which may not be the measured centre, were 2.01 eV too high (62%). On the hollow site, which was tried afterwards, its +1/0 level was 0.43 eV too low (13%), and its 0/−1 level 0.92 eV too high (28%). Against 46 measured levels of main-group defects in bulk crystals, placed in the middle of such stacks' channels, HSE06 gave a value for 43, and was 0.13 eV off on average (7% of the gap). That missed our marks, but beat predicting no change between like cases. Against 24 measured levels of transition metals placed likewise, HSE06 was 0.18 eV off on average (13% of the gap). That passed our check. Against 9 measured levels in insulators, which are less surely assigned, HSE06 gave a value for 7, and was 0.54 eV off on average (8% of the insulator's calculated gap), mostly too low. That missed our marks, but beat predicting no change between like cases. Against 36 measured valence offsets at insulators, HSE06 was 0.73 eV off on average (36% of their size), mostly too low. That missed our marks, but beat predicting no change between like cases. HSE06's isotropic hyperfine couplings were a median of 22% from 9 measured ones. That missed our marks, but beat predicting no change between like cases."], "members": [{"member": "5.2 Å into the amorphous SiO₂ from interface 2, the C face, (000-1), of 4H-SiC under SiO₂ (at O270, which was bonded to two Si)", "note": "A cell of twice the area moves HSE06's energy of charge +2 by +0.22 eV, so the values aren't converged to better than that.", "HSE06": 4.56, "HISS": 4.32, "r²SCAN": 5.66}, {"member": "4.4 Å into the amorphous SiO₂ from interface 2, the C face, (000-1), of 4H-SiC under SiO₂ (at O252, which was bonded to two Si)", "HSE06": 6.14, "HISS": 6.02, "r²SCAN": 7.13}, {"member": "2.3 Å into the amorphous SiO₂ from interface 2, the C face, (000-1), of 4H-SiC under SiO₂ (at O258, which was bonded to two Si)", "HSE06": 5.91, "HISS": 5.85, "r²SCAN": 6.86}, {"member": "0.6 Å into the amorphous SiO₂ from interface 2, the C face, (000-1), of 4H-SiC under SiO₂ (at O222, which was bonded to one C and one Si)", "note": "A cell of twice the area moves HSE06's energy of charge +2 by +0.20 eV and 0 by -0.19 eV, so the values aren't converged to better than that.", "HSE06": 3.99, "HISS": 4.05}], "agreement": {"margin": 0.05, "all methods": {"on_each_member's_sign": {"agree": 4, "disagree": 0}, "on_each_pair's_order": {"agree": 6, "disagree": 0}}, "HISS against HSE06": {"on_each_member's_sign": {"agree": 4, "disagree": 0}, "on_each_pair's_order": {"agree": 6, "disagree": 0}, "mean_difference": -0.09, "mean_absolute_difference_as_percent_of_the_mean_size": 2.3, "mean_absolute_difference_in_changes_between_members_as_percent_of_their_mean_size": 12.3}, "r²SCAN against HSE06": {"on_each_member's_sign": {"agree": 3, "disagree": 0}, "on_each_pair's_order": {"agree": 3, "disagree": 0}, "mean_difference": 1.01, "mean_absolute_difference_as_percent_of_the_mean_size": 18.3, "mean_absolute_difference_in_changes_between_members_as_percent_of_their_mean_size": 9.5}}}, {"quantity": "the formation energy of charge +1, in eV, with atoms exchanged with their elements and the Fermi level at the valence edge of 4H-SiC", "methods_and_checks": ["Plane-wave PAW DFT, with waves that fade out about a cutoff of 510 eV and end at 561, the one k-point (¼, ¼, ¼) and 0.01 eV of Gaussian smearing. The meta-GGA r²SCAN and the screened hybrid HSE06 each relaxed all the atoms, at a fixed lattice. Each cell is a periodic stack of 200 to 350 atoms or so, and a charge's images are corrected for in a model of layered dielectrics. Each charge has the lowest form that a search found near that site with the charge kept at the defect. Where a level lies outside the stack's gap, one of its charges is only metastable, and may lie several eV over a form that gives its carrier to the bands. A layer's band edges are calculated apart, in the same functional on a k-mesh, and lined up by the potential at its inner atoms. They are the bulk material's, and lack a thin layer's confinement, though a monolayer's are those of the lone sheet. A crystal's have r²SCAN's shift from spin–orbit coupling, which nothing else has, and a glass's lie in the tails of its bands. Against 10 measured levels of dangling bonds at Si and SiC under SiO₂, HSE06 was 0.58 eV off on average (28% of the gap). That failed our check, as it did no better between like cases than predicting no change. On Si its +1/0 levels were on average 0.31 eV too low (28%), and its 0/−1 levels 0.13 eV too high (12%). On SiC those of a C adatom over a second-layer C, which may not be the measured centre, were 2.01 eV too high (62%). On the hollow site, which was tried afterwards, its +1/0 level was 0.43 eV too low (13%), and its 0/−1 level 0.92 eV too high (28%). Against 46 measured levels of main-group defects in bulk crystals, placed in the middle of such stacks' channels, HSE06 gave a value for 43, and was 0.13 eV off on average (7% of the gap). That missed our marks, but beat predicting no change between like cases. Against 24 measured levels of transition metals placed likewise, HSE06 was 0.18 eV off on average (13% of the gap). That passed our check. Against 9 measured levels in insulators, which are less surely assigned, HSE06 gave a value for 7, and was 0.54 eV off on average (8% of the insulator's calculated gap), mostly too low. That missed our marks, but beat predicting no change between like cases. Against 36 measured valence offsets at insulators, HSE06 was 0.73 eV off on average (36% of their size), mostly too low. That missed our marks, but beat predicting no change between like cases. HSE06's isotropic hyperfine couplings were a median of 22% from 9 measured ones. That missed our marks, but beat predicting no change between like cases."], "members": [{"member": "5.2 Å into the amorphous SiO₂ from interface 2, the C face, (000-1), of 4H-SiC under SiO₂ (at O270, which was bonded to two Si)", "note": "A cell of twice the area moves HSE06's energy of charge +2 by +0.22 eV, so the values aren't converged to better than that.", "HSE06": 5.69, "HISS": 5.73, "r²SCAN": 6.27}, {"member": "4.4 Å into the amorphous SiO₂ from interface 2, the C face, (000-1), of 4H-SiC under SiO₂ (at O252, which was bonded to two Si)", "HSE06": 6.72, "HISS": 6.87, "r²SCAN": 7.19}, {"member": "2.3 Å into the amorphous SiO₂ from interface 2, the C face, (000-1), of 4H-SiC under SiO₂ (at O258, which was bonded to two Si)", "HSE06": 6.01, "HISS": 6.12, "r²SCAN": 6.55}, {"member": "0.6 Å into the amorphous SiO₂ from interface 2, the C face, (000-1), of 4H-SiC under SiO₂ (at O222, which was bonded to one C and one Si)", "note": "A cell of twice the area moves HSE06's energy of charge +2 by +0.20 eV and 0 by -0.19 eV, so the values aren't converged to better than that.", "HSE06": 3.69, "HISS": 3.73, "r²SCAN": 4.06}], "agreement": {"margin": 0.05, "all methods": {"on_each_member's_sign": {"agree": 4, "disagree": 0}, "on_each_pair's_order": {"agree": 6, "disagree": 0}}, "HISS against HSE06": {"on_each_member's_sign": {"agree": 4, "disagree": 0}, "on_each_pair's_order": {"agree": 6, "disagree": 0}, "mean_difference": 0.085, "mean_absolute_difference_as_percent_of_the_mean_size": 1.5, "mean_absolute_difference_in_changes_between_members_as_percent_of_their_mean_size": 4.3}, "r²SCAN against HSE06": {"on_each_member's_sign": {"agree": 4, "disagree": 0}, "on_each_pair's_order": {"agree": 6, "disagree": 0}, "mean_difference": 0.49, "mean_absolute_difference_as_percent_of_the_mean_size": 8.9, "mean_absolute_difference_in_changes_between_members_as_percent_of_their_mean_size": 7.4}}}, {"quantity": "the formation energy of charge 0, in eV, with atoms exchanged with their elements", "methods_and_checks": ["Plane-wave PAW DFT, with waves that fade out about a cutoff of 510 eV and end at 561, the one k-point (¼, ¼, ¼) and 0.01 eV of Gaussian smearing. The meta-GGA r²SCAN and the screened hybrid HSE06 each relaxed all the atoms, at a fixed lattice. Each cell is a periodic stack of 200 to 350 atoms or so, and a charge's images are corrected for in a model of layered dielectrics. Each charge has the lowest form that a search found near that site with the charge kept at the defect. Where a level lies outside the stack's gap, one of its charges is only metastable, and may lie several eV over a form that gives its carrier to the bands. A layer's band edges are calculated apart, in the same functional on a k-mesh, and lined up by the potential at its inner atoms. They are the bulk material's, and lack a thin layer's confinement, though a monolayer's are those of the lone sheet. A crystal's have r²SCAN's shift from spin–orbit coupling, which nothing else has, and a glass's lie in the tails of its bands. Against 10 measured levels of dangling bonds at Si and SiC under SiO₂, HSE06 was 0.58 eV off on average (28% of the gap). That failed our check, as it did no better between like cases than predicting no change. On Si its +1/0 levels were on average 0.31 eV too low (28%), and its 0/−1 levels 0.13 eV too high (12%). On SiC those of a C adatom over a second-layer C, which may not be the measured centre, were 2.01 eV too high (62%). On the hollow site, which was tried afterwards, its +1/0 level was 0.43 eV too low (13%), and its 0/−1 level 0.92 eV too high (28%). Against 46 measured levels of main-group defects in bulk crystals, placed in the middle of such stacks' channels, HSE06 gave a value for 43, and was 0.13 eV off on average (7% of the gap). That missed our marks, but beat predicting no change between like cases. Against 24 measured levels of transition metals placed likewise, HSE06 was 0.18 eV off on average (13% of the gap). That passed our check. Against 9 measured levels in insulators, which are less surely assigned, HSE06 gave a value for 7, and was 0.54 eV off on average (8% of the insulator's calculated gap), mostly too low. That missed our marks, but beat predicting no change between like cases. Against 36 measured valence offsets at insulators, HSE06 was 0.73 eV off on average (36% of their size), mostly too low. That missed our marks, but beat predicting no change between like cases. HSE06's isotropic hyperfine couplings were a median of 22% from 9 measured ones. That missed our marks, but beat predicting no change between like cases."], "members": [{"member": "5.2 Å into the amorphous SiO₂ from interface 2, the C face, (000-1), of 4H-SiC under SiO₂ (at O270, which was bonded to two Si)", "note": "A cell of twice the area moves HSE06's energy of charge +2 by +0.22 eV, so the values aren't converged to better than that.", "HSE06": 5.86, "HISS": 6.36, "r²SCAN": 5.98}, {"member": "4.4 Å into the amorphous SiO₂ from interface 2, the C face, (000-1), of 4H-SiC under SiO₂ (at O252, which was bonded to two Si)", "HSE06": 5.24, "HISS": 5.67, "r²SCAN": 5.39}, {"member": "3.1 Å into the amorphous SiO₂ from interface 2, the C face, (000-1), of 4H-SiC under SiO₂ (at O237, which was bonded to two Si)", "HSE06": 5.16, "HISS": 5.56, "r²SCAN": 5.34}, {"member": "2.3 Å into the amorphous SiO₂ from interface 2, the C face, (000-1), of 4H-SiC under SiO₂ (at O258, which was bonded to two Si)", "HSE06": 5.3, "HISS": 5.72, "r²SCAN": 5.44}, {"member": "1.7 Å into the amorphous SiO₂ from interface 2, the C face, (000-1), of 4H-SiC under SiO₂ (at O226, which was bonded to two Si)", "HSE06": 5.46, "HISS": 5.86, "r²SCAN": 5.65}, {"member": "0.6 Å into the amorphous SiO₂ from interface 2, the C face, (000-1), of 4H-SiC under SiO₂ (at O222, which was bonded to one C and one Si)", "note": "A cell of twice the area moves HSE06's energy of charge +2 by +0.20 eV and 0 by -0.19 eV, so the values aren't converged to better than that.", "HSE06": 2.02, "HISS": 2.3, "r²SCAN": 2.11}], "agreement": {"margin": 0.05, "all methods": {"on_each_member's_sign": {"agree": 6, "disagree": 0}, "on_each_pair's_order": {"agree": 13, "disagree": 0, "too_close_to_tell": 2}}, "HISS against HSE06": {"on_each_member's_sign": {"agree": 6, "disagree": 0}, "on_each_pair's_order": {"agree": 14, "disagree": 0, "too_close_to_tell": 1}, "mean_difference": 0.405, "mean_absolute_difference_as_percent_of_the_mean_size": 8.4, "mean_absolute_difference_in_changes_between_members_as_percent_of_their_mean_size": 6.0}, "r²SCAN against HSE06": {"on_each_member's_sign": {"agree": 6, "disagree": 0}, "on_each_pair's_order": {"agree": 13, "disagree": 0, "too_close_to_tell": 2}, "mean_difference": 0.145, "mean_absolute_difference_as_percent_of_the_mean_size": 3.0, "mean_absolute_difference_in_changes_between_members_as_percent_of_their_mean_size": 3.4}}}]}